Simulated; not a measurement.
{"formula": "Cu11In9", "space_group": "P2/m", "property": "orbital make-up of the electronic states", "method": {"name": "r²SCAN, with Löwdin's projections of the states", "program": "our DFT code", "known_error": "In our tests on 61 crystals, our DFT code and VASP agreed within 0.05 eV on a centre and 1 point on a share nine times in ten, but another choice of orbitals often changes a share by 10 to 60% of itself, and typically moves a centre by 0.1 eV, or by 0.3 for an early metal's d and 0.7 for a metal's p."}, "notes": ["Our DFT code projects the states on free atoms' orbitals, made orthogonal by Löwdin's method, and our own script averages over energy, so counts and shares are approximate.", "A shell's centre is the mean energy of the middle 80% of its filled states, over all its element's atoms, and its marks are the means around their 10% and 90% points. Its count includes its share of the bonds, so a formally empty shell has one too.", "Energies are from the Fermi level, and states are counted down to −12 eV, or −17 for In 5s and In 5p. A shell may have gaps between its marks, so its centre is a mean and needn't be a level. Weight in a distant band can pull a mark far out, and the centre too.", "Densities of states are of both spins, and are converged to about 5%, except beside narrow peaks and in dips. Those at the Fermi level are averaged over about 0.1 eV, so beside a steep edge they take in its tail.", "The rest of the states lies in shells that aren't named, such as most elements' outer s, or in no orbital, as between the atoms. Most metals' empty p shells aren't projected on, so their neighbours' counts and shares take in part of that weight.", "These states are calculated without spin–orbit coupling, which would split In 5p."], "values": {"filled_shells": {"Cu 3d": {"electrons_per_atom": 9.7, "centre_eV": -3.46, "lower_mark_eV": -4.4, "upper_mark_eV": -2.5}, "In 5s": {"electrons_per_atom": 1.2, "centre_eV": -5.99, "lower_mark_eV": -9.2, "upper_mark_eV": -1.5}, "In 5p": {"electrons_per_atom": 2.4, "centre_eV": -3.69, "lower_mark_eV": -7.9, "upper_mark_eV": -0.7}}, "states_at_the_fermi_level_per_eV_per_atom": 0.22, "mean_states_per_eV_per_atom_in_ranges_from_the_fermi_level": {"−1.5 to 0 eV": 0.32, "−0.3 to 0 eV": 0.24, "0 to 0.3 eV": 0.22, "0 to 1.5 eV": 0.25}, "shares_at_the_fermi_level_percent": {"In 5p": 55, "Cu 3d": 16, "In 5s": 13, "the rest": 15}, "states_at_the_fermi_level_per_eV_per_atom_of_its_element": {"Cu 3d": 0.063, "In 5s": 0.064, "In 5p": 0.27}}, "structure": {"cell": {"a": 7.361, "b": 4.341, "c": 10.405, "beta": 90.65}, "sites": [["Cu", "1a", 0, 0, 0], ["Cu", "1c", 0, 0, 0.5], ["Cu", "1e", 0.5, 0.5, 0], ["Cu", "2m", 0.0246, 0, 0.7627], ["Cu", "2m", 0.3272, 0, 0.6186], ["Cu", "2n", 0.1557, 0.5, 0.8881], ["Cu", "2n", 0.4684, 0.5, 0.7501], ["In", "1h", 0.5, 0.5, 0.5], ["In", "2m", 0.3048, 0, 0.3413], ["In", "2m", 0.3584, 0, 0.8876], ["In", "2n", 0.1138, 0.5, 0.6252], ["In", "2n", 0.195, 0.5, 0.1425]], "relaxed_in": "r²SCAN", "starting_structure": "a calculated one from the Materials Project"}, "ground_state": {"method": "r²SCAN", "program": "our DFT code", "energy_above_hull_meV_per_atom": 9, "magnetic_order": "none"}, "notes_on_the_results": {"notes": ["Within 1.5 eV of the Fermi level the density of states, per eV and atom and averaged over about 0.1 eV, is highest (0.44) at the lower end of that range. Within 1.5 eV of the Fermi level it is lowest (0.22) at the Fermi level."]}, "run_times": {"this_property": ["Our DFT code, r²SCAN single point with density of states (20 atoms, 160 k-points, 945-point k-mesh for the density of states): 64 s on 16 vCPUs (AMD EPYC)."]}}